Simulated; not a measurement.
{"material": "amorphous Al₀.₈Ca₀.₂O₁.₄ on GaN", "family": "amorphous insulators on GaN and silicon carbide", "design": {"channel": "GaN", "host": "Al", "guest": "Ca", "share": 0.2, "nitrogen": 0}, "what": "one periodic stack of amorphous Al₀.₈Ca₀.₂O₁.₄ and GaN(0001), with two interfaces", "formula": "Al44Ca11Ga120H18N120O86", "method": "Quenched from the melt with the learned potential PET-MAD, and partly relaxed in r²SCAN with the channel's inner planes held. The barriers use this stack's line-up, HSE06 edges for the channel, and dielectric-dependent PBE0 edges for the vibrating glass. The channel is two mirrored halves, whose backs are capped with hydrogen and face each other across a gap.", "check_against_measurements": {"summary": "Barriers for holes were compared with 18 photoemission values from three groups, mostly of simple oxides on GaN. A change of insulator within one group's values was 0.63 eV off, against 1.03 eV for predicting no change, but among the metal oxides alone it was hardly better than predicting no change. Barriers for electrons failed the same check (1.6 eV off, no better than no change), and oxynitrides, the interface's own dipole and the other properties are unchecked.", "properties": {"barrier for holes": {"bar": "missed, with an error in a change of 0.63 eV, where 0.5 was allowed and predicting no change gives 1.03", "least_change_taken_as_resolved": "0.65 eV"}}, "failed": {"barrier for electrons": "an error in a change of 1.63 eV, against a bar of 0.50 and 1.60 for predicting no change"}}, "known_limit": "Against 12 measured cases on GaN and SiC, ten of this method's conduction edges were within about 0.8 eV, as often high as low. MgO's was about 3 eV too low, and that of an oxide of Al and Ti 1.5 eV too high. So a change in the barrier for electrons between insulators was no better than predicting none.", "caveats": ["By our own rule, a cell is partly crystallised if its cations' strongest Bragg peak is over half a perfect crystal's. Glassy ones have 0.15 to 0.4 of it, and some lie between.", "The hybrid's gaps of these glasses can miss those of real films by about 2 eV either way. Silica's is 9.9 eV against a measured 8.9 (Afanas'ev and Stesmans, 2000), and MgO's barriers on GaN are 2.3 eV for holes and 0.1 for electrons, against a measured 1.2 and 2.8 (Supardan and colleagues, 2019)."], "against_photoemission": "This very pair wasn't compared. In the check's Al₂O₃ on GaN, the insulator's conduction edge over the channel's valence edge is 0.13 eV above the median of 3 series of measurements (whose values span 0.8 eV), and the barrier for holes is within 0.1 eV of the median of 2 series of measurements (whose values span 0.8 eV). This design may miss by another amount.", "quench_ps": 13.8, "partly_crystallised": false, "strongest_bragg_peak_of_the_cations": 0.168, "barriers_ev": {"electrons": 2.196, "holes": 1.638}, "r2scan_gap_at_one_k_point_ev": 2.411, "largest_force_left_ev_angstrom": 0.169, "structure_from_learned_potential": {"lattice_angstrom": [[9.567, 5.524, 0.0], [-9.567, 5.524, 0.0], [0.0, 0.0, 47.008]], "sites_fractional": [["Ga", 0.0081, 0.5043, 0.5978], ["Ga", 0.1768, 0.8357, 0.5949], ["Ga", 0.0078, 0.0009, 0.5981], ["Ga", 0.1704, 0.3404, 0.5994], ["Ga", 0.3599, 0.6736, 0.6], ["Ga", 0.341, 0.167, 0.5937], ["Ga", 0.5056, 0.4957, 0.5977], ["Ga", 0.6817, 0.838, 0.5974], ["Ga", 0.5131, 0.0031, 0.5955], ["Ga", 0.6711, 0.3269, 0.5956], ["Ga", 0.8455, 0.6672, 0.5944], ["Ga", 0.8435, 0.1726, 0.5961], ["N", 0.1825, 0.6681, 0.5855], ["N", 0.3437, 0.0006, 0.5823], ["N", 0.1715, 0.172, 0.5847], ["N", 0.3409, 0.5008, 0.5849], ["N", 0.5139, 0.8365, 0.5826], ["N", 0.5074, 0.3342, 0.5823], ["N", 0.6733, 0.6655, 0.5846], ["N", 0.8455, 0.0056, 0.5835], ["N", 0.6764, 0.1669, 0.5812], ["N", 0.8393, 0.4975, 0.583], ["N", 0.0096, 0.8372, 0.5819], ["N", 0.0088, 0.3403, 0.5831], ["Ga", 0.1692, 0.6661, 0.5426], ["Ga", 0.3349, 0.9998, 0.5409], ["Ga", 0.166, 0.1677, 0.5423], ["Ga", 0.3337, 0.5001, 0.5426], ["Ga", 0.5012, 0.8332, 0.5417], ["Ga", 0.5014, 0.3342, 0.5411], ["Ga", 0.6668, 0.6665, 0.5421], ["Ga", 0.8348, 0.0009, 0.5419], ["Ga", 0.6678, 0.1665, 0.5408], ["Ga", 0.8341, 0.499, 0.5414], ["Ga", 0.0013, 0.8347, 0.541], ["Ga", 0.0013, 0.3344, 0.5418], ["N", 0.0, 0.5, 0.528], ["N", 0.1667, 0.8333, 0.528], ["N", 0.0, 0.0, 0.528], ["N", 0.1667, 0.3333, 0.528], ["N", 0.3333, 0.6667, 0.528], ["N", 0.3333, 0.1667, 0.528], ["N", 0.5, 0.5, 0.528], ["N", 0.6667, 0.8333, 0.528], ["N", 0.5, 0.0, 0.528], ["N", 0.6667, 0.3333, 0.528], ["N", 0.8333, 0.6667, 0.528], ["N", 0.8333, 0.1667, 0.528], ["Ga", 0.0, 0.5, 0.4864], ["Ga", 0.1667, 0.8333, 0.4864], ["Ga", 0.0, 0.0, 0.4864], ["Ga", 0.1667, 0.3333, 0.4864], ["Ga", 0.3333, 0.6667, 0.4864], ["Ga", 0.3333, 0.1667, 0.4864], ["Ga", 0.5, 0.5, 0.4864], ["Ga", 0.6667, 0.8333, 0.4864], ["Ga", 0.5, 0.0, 0.4864], ["Ga", 0.6667, 0.3333, 0.4864], ["Ga", 0.8333, 0.6667, 0.4864], ["Ga", 0.8333, 0.1667, 0.4864], ["N", 0.1667, 0.6667, 0.4728], ["N", 0.3333, 1.0, 0.4728], ["N", 0.1667, 0.1667, 0.4728], ["N", 0.3333, 0.5, 0.4728], ["N", 0.5, 0.8333, 0.4728], ["N", 0.5, 0.3333, 0.4728], ["N", 0.6667, 0.6667, 0.4728], ["N", 0.8333, 1.0, 0.4728], ["N", 0.6667, 0.1667, 0.4728], ["N", 0.8333, 0.5, 0.4728], ["N", 0.0, 0.8333, 0.4728], ["N", 1.0, 0.3333, 0.4728], ["Ga", 0.1667, 0.6667, 0.4311], ["Ga", 0.3333, 1.0, 0.4311], ["Ga", 0.1667, 0.1667, 0.4311], ["Ga", 0.3333, 0.5, 0.4311], ["Ga", 0.5, 0.8333, 0.4311], ["Ga", 0.5, 0.3333, 0.4311], ["Ga", 0.6667, 0.6667, 0.4311], ["Ga", 0.8333, 1.0, 0.4311], ["Ga", 0.6667, 0.1667, 0.4311], ["Ga", 0.8333, 0.5, 0.4311], ["Ga", 0.0, 0.8333, 0.4311], ["Ga", 1.0, 0.3333, 0.4311], ["N", 0.0, 0.5, 0.4175], ["N", 0.1667, 0.8333, 0.4175], ["N", 0.0, 0.0, 0.4175], ["N", 0.1667, 0.3333, 0.4175], ["N", 0.3333, 0.6667, 0.4175], ["N", 0.3333, 0.1667, 0.4175], ["N", 0.5, 0.5, 0.4175], ["N", 0.6667, 0.8333, 0.4175], ["N", 0.5, 0.0, 0.4175], ["N", 0.6667, 0.3333, 0.4175], ["N", 0.8333, 0.6667, 0.4175], ["N", 0.8333, 0.1667, 0.4175], ["Ga", 0.0, 0.5, 0.3759], ["Ga", 0.1667, 0.8333, 0.3759], ["Ga", 0.0, 0.0, 0.3759], ["Ga", 0.1667, 0.3333, 0.3759], ["Ga", 0.3333, 0.6667, 0.3759], ["Ga", 0.3333, 0.1667, 0.3759], ["Ga", 0.5, 0.5, 0.3759], ["Ga", 0.6667, 0.8333, 0.3759], ["Ga", 0.5, 0.0, 0.3759], ["Ga", 0.6667, 0.3333, 0.3759], ["Ga", 0.8333, 0.6667, 0.3759], ["Ga", 0.8333, 0.1667, 0.3759], ["N", 0.1667, 0.6667, 0.3623], ["N", 0.3333, 1.0, 0.3623], ["N", 0.1667, 0.1667, 0.3623], ["N", 0.3333, 0.5, 0.3623], ["N", 0.5, 0.8333, 0.3623], ["N", 0.5, 0.3333, 0.3623], ["N", 0.6667, 0.6667, 0.3623], ["N", 0.8333, 1.0, 0.3623], ["N", 0.6667, 0.1667, 0.3623], ["N", 0.8333, 0.5, 0.3623], ["N", 0.0, 0.8333, 0.3623], ["N", 1.0, 0.3333, 0.3623], ["H", 0.3333, 1.0, 0.3406], ["H", 0.1667, 0.1667, 0.3406], ["H", 0.3333, 0.5, 0.3406], ["H", 0.5, 0.8333, 0.3406], ["H", 0.6667, 0.6667, 0.3406], ["H", 0.6667, 0.1667, 0.3406], ["H", 0.8333, 0.5, 0.3406], ["H", 0.0, 0.8333, 0.3406], ["H", 1.0, 0.3333, 0.3406], ["Ga", 0.9918, 0.4893, 0.9972], ["Ga", 0.161, 0.828, 0.9992], ["Ga", 0.9944, 0.9927, 0.0014], ["Ga", 0.1633, 0.3344, 0.001], ["Ga", 0.3311, 0.6713, 0.9983], ["Ga", 0.3277, 0.1624, 0.0025], ["Ga", 0.4965, 0.4969, 0.0035], ["Ga", 0.6616, 0.828, 0.0029], ["Ga", 0.5066, 0.9988, 0.9988], ["Ga", 0.6542, 0.3235, 0.9977], ["Ga", 0.829, 0.6639, 0.9983], ["Ga", 0.8324, 0.1598, 0.0015], ["N", 0.1575, 0.6579, 0.0126], ["N", 0.3347, 0.9964, 0.0122], ["N", 0.1605, 0.1637, 0.0146], ["N", 0.3304, 0.5025, 0.0132], ["N", 0.4967, 0.8319, 0.0145], ["N", 0.4958, 0.3287, 0.0148], ["N", 0.665, 0.663, 0.0148], ["N", 0.8299, 0.9934, 0.015], ["N", 0.6672, 0.1673, 0.0133], ["N", 0.8248, 0.4928, 0.0107], ["N", 0.9952, 0.8271, 0.0137], ["N", 0.9958, 0.3298, 0.0141], ["Ga", 0.1651, 0.6648, 0.0542], ["Ga", 0.3338, 0.9987, 0.0546], ["Ga", 0.1656, 0.1665, 0.0557], ["Ga", 0.3326, 0.5011, 0.0552], ["Ga", 0.4989, 0.8331, 0.0555], ["Ga", 0.5005, 0.3327, 0.0559], ["Ga", 0.6677, 0.6667, 0.0559], ["Ga", 0.8334, 0.9995, 0.056], ["Ga", 0.6665, 0.1672, 0.0549], ["Ga", 0.8324, 0.4989, 0.0537], ["Ga", 0.9995, 0.8321, 0.0551], ["Ga", 0.9995, 0.3337, 0.0553], ["N", 0.0, 0.5, 0.0689], ["N", 0.1667, 0.8333, 0.0689], ["N", 0.0, 0.0, 0.0689], ["N", 0.1667, 0.3333, 0.0689], ["N", 0.3333, 0.6667, 0.0689], ["N", 0.3333, 0.1667, 0.0689], ["N", 0.5, 0.5, 0.0689], ["N", 0.6667, 0.8333, 0.0689], ["N", 0.5, 0.0, 0.0689], ["N", 0.6667, 0.3333, 0.0689], ["N", 0.8333, 0.6667, 0.0689], ["N", 0.8333, 0.1667, 0.0689], ["Ga", 0.0, 0.5, 0.1105], ["Ga", 0.1667, 0.8333, 0.1105], ["Ga", 0.0, 0.0, 0.1105], ["Ga", 0.1667, 0.3333, 0.1105], ["Ga", 0.3333, 0.6667, 0.1105], ["Ga", 0.3333, 0.1667, 0.1105], ["Ga", 0.5, 0.5, 0.1105], ["Ga", 0.6667, 0.8333, 0.1105], ["Ga", 0.5, 0.0, 0.1105], ["Ga", 0.6667, 0.3333, 0.1105], ["Ga", 0.8333, 0.6667, 0.1105], ["Ga", 0.8333, 0.1667, 0.1105], ["N", 0.1667, 0.6667, 0.1241], ["N", 0.3333, 1.0, 0.1241], ["N", 0.1667, 0.1667, 0.1241], ["N", 0.3333, 0.5, 0.1241], ["N", 0.5, 0.8333, 0.1241], ["N", 0.5, 0.3333, 0.1241], ["N", 0.6667, 0.6667, 0.1241], ["N", 0.8333, 1.0, 0.1241], ["N", 0.6667, 0.1667, 0.1241], ["N", 0.8333, 0.5, 0.1241], ["N", 0.0, 0.8333, 0.1241], ["N", 1.0, 0.3333, 0.1241], ["Ga", 0.1667, 0.6667, 0.1657], ["Ga", 0.3333, 1.0, 0.1657], ["Ga", 0.1667, 0.1667, 0.1657], ["Ga", 0.3333, 0.5, 0.1657], ["Ga", 0.5, 0.8333, 0.1657], ["Ga", 0.5, 0.3333, 0.1657], ["Ga", 0.6667, 0.6667, 0.1657], ["Ga", 0.8333, 1.0, 0.1657], ["Ga", 0.6667, 0.1667, 0.1657], ["Ga", 0.8333, 0.5, 0.1657], ["Ga", 0.0, 0.8333, 0.1657], ["Ga", 1.0, 0.3333, 0.1657], ["N", 0.0, 0.5, 0.1794], ["N", 0.1667, 0.8333, 0.1794], ["N", 0.0, 0.0, 0.1794], ["N", 0.1667, 0.3333, 0.1794], ["N", 0.3333, 0.6667, 0.1794], ["N", 0.3333, 0.1667, 0.1794], ["N", 0.5, 0.5, 0.1794], ["N", 0.6667, 0.8333, 0.1794], ["N", 0.5, 0.0, 0.1794], ["N", 0.6667, 0.3333, 0.1794], ["N", 0.8333, 0.6667, 0.1794], ["N", 0.8333, 0.1667, 0.1794], ["Ga", 0.0, 0.5, 0.221], ["Ga", 0.1667, 0.8333, 0.221], ["Ga", 0.0, 0.0, 0.221], ["Ga", 0.1667, 0.3333, 0.221], ["Ga", 0.3333, 0.6667, 0.221], ["Ga", 0.3333, 0.1667, 0.221], ["Ga", 0.5, 0.5, 0.221], ["Ga", 0.6667, 0.8333, 0.221], ["Ga", 0.5, 0.0, 0.221], ["Ga", 0.6667, 0.3333, 0.221], ["Ga", 0.8333, 0.6667, 0.221], ["Ga", 0.8333, 0.1667, 0.221], ["N", 0.1667, 0.6667, 0.2346], ["N", 0.3333, 1.0, 0.2346], ["N", 0.1667, 0.1667, 0.2346], ["N", 0.3333, 0.5, 0.2346], ["N", 0.5, 0.8333, 0.2346], ["N", 0.5, 0.3333, 0.2346], ["N", 0.6667, 0.6667, 0.2346], ["N", 0.8333, 1.0, 0.2346], ["N", 0.6667, 0.1667, 0.2346], ["N", 0.8333, 0.5, 0.2346], ["N", 0.0, 0.8333, 0.2346], ["N", 1.0, 0.3333, 0.2346], ["H", 0.3333, 1.0, 0.2563], ["H", 0.1667, 0.1667, 0.2563], ["H", 0.3333, 0.5, 0.2563], ["H", 0.5, 0.8333, 0.2563], ["H", 0.6667, 0.6667, 0.2563], ["H", 0.6667, 0.1667, 0.2563], ["H", 0.8333, 0.5, 0.2563], ["H", 0.0, 0.8333, 0.2563], ["H", 1.0, 0.3333, 0.2563], ["O", 0.8093, 0.6711, 0.959], ["Al", 0.2212, 0.3803, 0.6725], ["O", 0.2786, 0.4989, 0.8199], ["Ca", 0.7374, 0.4757, 0.6619], ["O", 0.7511, 0.5198, 0.7814], ["O", 0.9707, 0.7857, 0.6801], ["Al", 0.1087, 0.6144, 0.717], ["Al", 0.825, 0.316, 0.7159], ["O", 0.8918, 0.0798, 0.8668], ["O", 0.8385, 0.1321, 0.9628], ["O", 0.4152, 0.9701, 0.7818], ["O", 0.2152, 0.5515, 0.7315], ["O", 0.9913, 0.0786, 0.7722], ["O", 0.6497, 0.2905, 0.6337], ["O", 0.8284, 0.3032, 0.7836], ["Ca", 0.2043, 0.5149, 0.9294], ["Al", 0.6953, 0.1739, 0.6527], ["O", 0.3893, 0.9872, 0.9215], ["Al", 0.0138, 0.8461, 0.8673], ["Al", 0.7565, 0.3134, 0.8926], ["O", 0.5366, 0.3203, 0.6816], ["Al", 0.651, 0.6623, 0.949], ["Ca", 0.5876, 0.3987, 0.8195], ["O", 0.5638, 0.7835, 0.6856], ["Al", 0.9749, 0.9558, 0.9258], ["O", 0.6169, 0.5027, 0.7283], ["O", 0.6293, 0.5117, 0.8642], ["O", 0.9672, 0.4467, 0.9579], ["O", 0.022, 0.0093, 0.9623], ["O", 0.3641, 0.991, 0.8439], ["O", 0.0878, 0.9803, 0.7244], ["O", 0.8736, 0.4929, 0.8908], ["O", 0.8363, 0.9503, 0.714], ["O", 0.825, 0.9666, 0.921], ["O", 0.3799, 0.257, 0.8641], ["Al", 0.7958, 0.2716, 0.8244], ["O", 0.898, 0.2207, 0.7355], ["Al", 0.044, 0.6954, 0.6533], ["Al", 0.9858, 0.0576, 0.7345], ["Ca", 0.4432, 0.6362, 0.7249], ["O", 0.4905, 0.463, 0.6374], ["Al", 0.6308, 0.8518, 0.7693], ["Ca", 0.3075, 0.8347, 0.879], ["Al", 0.1023, 0.4278, 0.8041], ["O", 0.6576, 0.7999, 0.8675], ["Al", 0.5517, 0.1327, 0.9332], ["O", 0.334, 0.1481, 0.6328], ["O", 0.3483, 0.1659, 0.8091], ["Ca", 0.9032, 0.0038, 0.8214], ["Al", 0.902, 0.2805, 0.9403], ["O", 0.1551, 0.8239, 0.9609], ["Ca", 0.2599, 0.2367, 0.7705], ["O", 0.7004, 0.6638, 0.6708], ["O", 0.6568, 0.8157, 0.9634], ["O", 0.849, 0.4597, 0.8281], ["Al", 0.2327, 0.1426, 0.7077], ["O", 0.076, 0.7311, 0.8596], ["Ca", 0.8011, 0.7273, 0.716], ["Al", 0.689, 0.9709, 0.9438], ["Al", 0.98, 0.2691, 0.8721], ["O", 0.3873, 0.3392, 0.9136], ["Al", 0.1573, 0.1779, 0.9515], ["O", 0.105, 0.3491, 0.7712], ["O", 0.1513, 0.3258, 0.9614], ["O", 0.3352, 0.7057, 0.9601], ["Al", 0.2299, 0.2119, 0.8871], ["O", 0.5861, 0.2782, 0.9011], ["Ca", 0.2637, 0.7535, 0.7722], ["Al", 0.5438, 0.3238, 0.7185], ["Al", 0.1254, 0.8573, 0.7048], ["O", 0.1353, 0.6972, 0.684], ["Al", 0.2966, 0.1037, 0.844], ["Al", 0.0904, 0.3615, 0.7313], ["Al", 0.4179, 0.2955, 0.6558], ["O", 0.5842, 0.9081, 0.7377], ["O", 0.999, 0.321, 0.9089], ["O", 0.0183, 0.9725, 0.6379], ["Al", 0.4435, 0.5824, 0.8006], ["O", 0.8569, 0.2128, 0.6346], ["O", 0.0007, 0.5209, 0.6385], ["Al", 0.4427, 0.0665, 0.8113], ["O", 0.3609, 0.6254, 0.8796], ["Al", 0.2917, 0.8252, 0.9414], ["Al", 0.9677, 0.548, 0.8582], ["Al", 0.9801, 0.3616, 0.6563], ["Al", 0.2435, 0.49, 0.8576], ["Al", 0.6334, 0.5547, 0.764], ["O", 0.6143, 0.1989, 0.8168], ["O", 0.734, 0.1964, 0.9218], ["O", 0.1715, 0.3165, 0.8704], ["O", 0.1466, 0.3717, 0.638], ["Al", 0.7538, 0.9592, 0.8871], ["O", 0.0692, 0.5629, 0.7932], ["O", 0.5947, 0.6308, 0.8194], ["O", 0.5799, 0.2764, 0.9585], ["O", 0.3152, 0.1993, 0.9641], ["O", 0.8745, 0.8009, 0.8436], ["O", 0.3748, 0.2173, 0.7316], ["Al", 0.8545, 0.8071, 0.6527], ["O", 0.805, 0.2518, 0.8626], ["O", 0.5602, 0.0111, 0.9604], ["Al", 0.6968, 0.682, 0.8498], ["O", 0.1751, 0.8451, 0.6345], ["O", 0.6734, 0.0408, 0.6782], ["Ca", 0.6174, 0.1123, 0.7622], ["O", 0.1238, 0.1216, 0.916], ["O", 0.7338, 0.8659, 0.6365], ["O", 0.2552, 0.2408, 0.6745], ["O", 0.8825, 0.6785, 0.6331], ["O", 0.585, 0.6332, 0.9152], ["O", 0.1926, 0.7014, 0.915], ["O", 0.1457, 0.771, 0.7347], ["O", 0.8187, 0.3215, 0.6776], ["O", 0.0749, 0.3738, 0.6892], ["Al", 0.8851, 0.4854, 0.7892], ["O", 0.2433, 0.0081, 0.6846], ["Ca", 0.973, 0.6483, 0.9291], ["Al", 0.6769, 0.9392, 0.7061], ["O", 0.6856, 0.7325, 0.7577], ["O", 0.5874, 0.8993, 0.9074], ["Al", 0.1888, 0.0022, 0.6494], ["O", 0.381, 0.5142, 0.6839], ["O", 0.9724, 0.8303, 0.9039], ["O", 0.5614, 0.008, 0.6332], ["O", 0.461, 0.7083, 0.6355], ["O", 0.4591, 0.4592, 0.7786], ["O", 0.9428, 0.4845, 0.7265], ["Al", 0.915, 0.1948, 0.7763], ["Al", 0.4619, 0.3364, 0.9474], ["O", 0.1388, 0.2274, 0.7252], ["O", 0.1375, 0.0332, 0.8617], ["O", 0.0745, 0.4677, 0.855], ["Al", 0.5283, 0.7224, 0.8947], ["O", 0.9616, 0.2538, 0.8177], ["O", 0.6563, 0.2609, 0.7276], ["Al", 0.5227, 0.6214, 0.6618], ["Al", 0.5895, 0.8846, 0.6528], ["Al", 0.518, 0.3773, 0.8867], ["O", 0.7422, 0.0151, 0.7868], ["O", 0.4566, 0.7208, 0.7804], ["O", 0.5184, 0.4988, 0.9641]]}, "structure_after_r2scan": {"lattice_angstrom": [[9.567, 5.524, 0.0], [-9.567, 5.524, 0.0], [0.0, 0.0, 47.008]], "sites_fractional": [["Ga", 0.0043, 0.5053, 0.5983], ["Ga", 0.1729, 0.8371, 0.5953], ["Ga", 0.0036, 0.0018, 0.5979], ["Ga", 0.1661, 0.3419, 0.5994], ["Ga", 0.3549, 0.6745, 0.6001], ["Ga", 0.3372, 0.1685, 0.5943], ["Ga", 0.5003, 0.4968, 0.5979], ["Ga", 0.677, 0.8395, 0.5974], ["Ga", 0.509, 0.0037, 0.595], ["Ga", 0.6668, 0.3281, 0.5959], ["Ga", 0.8411, 0.668, 0.5946], ["Ga", 0.8394, 0.1738, 0.5961], ["N", 0.1785, 0.6696, 0.5857], ["N", 0.3398, 0.0021, 0.5825], ["N", 0.168, 0.173, 0.5846], ["N", 0.3368, 0.5022, 0.5847], ["N", 0.5101, 0.837, 0.5825], ["N", 0.5032, 0.3354, 0.5825], ["N", 0.6693, 0.6666, 0.5847], ["N", 0.8417, 0.0067, 0.5835], ["N", 0.6728, 0.1684, 0.5812], ["N", 0.8361, 0.4987, 0.5832], ["N", 0.0059, 0.8377, 0.5819], ["N", 0.0049, 0.3415, 0.5831], ["Ga", 0.1688, 0.6663, 0.5428], ["Ga", 0.3344, 0.0001, 0.5411], ["Ga", 0.1656, 0.1679, 0.5424], ["Ga", 0.3332, 0.5003, 0.5427], ["Ga", 0.5009, 0.8332, 0.5416], ["Ga", 0.5009, 0.3343, 0.5413], ["Ga", 0.6663, 0.6665, 0.5422], ["Ga", 0.8345, 0.0011, 0.5419], ["Ga", 0.6676, 0.1669, 0.5408], ["Ga", 0.8339, 0.4992, 0.5416], ["Ga", 0.0009, 0.8346, 0.5411], ["Ga", 0.0009, 0.3347, 0.5419], ["N", 0.0, 0.5, 0.528], ["N", 0.1667, 0.8333, 0.528], ["N", 0.0, 0.0, 0.528], ["N", 0.1667, 0.3333, 0.528], ["N", 0.3333, 0.6667, 0.528], ["N", 0.3333, 0.1667, 0.528], ["N", 0.5, 0.5, 0.528], ["N", 0.6667, 0.8333, 0.528], ["N", 0.5, 0.0, 0.528], ["N", 0.6667, 0.3333, 0.528], ["N", 0.8333, 0.6667, 0.528], ["N", 0.8333, 0.1667, 0.528], ["Ga", 0.0, 0.5, 0.4864], ["Ga", 0.1667, 0.8333, 0.4864], ["Ga", 0.0, 0.0, 0.4864], ["Ga", 0.1667, 0.3333, 0.4864], ["Ga", 0.3333, 0.6667, 0.4864], ["Ga", 0.3333, 0.1667, 0.4864], ["Ga", 0.5, 0.5, 0.4864], ["Ga", 0.6667, 0.8333, 0.4864], ["Ga", 0.5, 0.0, 0.4864], ["Ga", 0.6667, 0.3333, 0.4864], ["Ga", 0.8333, 0.6667, 0.4864], ["Ga", 0.8333, 0.1667, 0.4864], ["N", 0.1667, 0.6667, 0.4728], ["N", 0.3333, 1.0, 0.4728], ["N", 0.1667, 0.1667, 0.4728], ["N", 0.3333, 0.5, 0.4728], ["N", 0.5, 0.8333, 0.4728], ["N", 0.5, 0.3333, 0.4728], ["N", 0.6667, 0.6667, 0.4728], ["N", 0.8333, 1.0, 0.4728], ["N", 0.6667, 0.1667, 0.4728], ["N", 0.8333, 0.5, 0.4728], ["N", 0.0, 0.8333, 0.4728], ["N", 1.0, 0.3333, 0.4728], ["Ga", 0.1667, 0.6667, 0.4311], ["Ga", 0.3333, 1.0, 0.4311], ["Ga", 0.1667, 0.1667, 0.4311], ["Ga", 0.3333, 0.5, 0.4311], ["Ga", 0.5, 0.8333, 0.4311], ["Ga", 0.5, 0.3333, 0.4311], ["Ga", 0.6667, 0.6667, 0.4311], ["Ga", 0.8333, 1.0, 0.4311], ["Ga", 0.6667, 0.1667, 0.4311], ["Ga", 0.8333, 0.5, 0.4311], ["Ga", 0.0, 0.8333, 0.4311], ["Ga", 1.0, 0.3333, 0.4311], ["N", 0.0, 0.5, 0.4175], ["N", 0.1667, 0.8333, 0.4175], ["N", 0.0, 0.0, 0.4175], ["N", 0.1667, 0.3333, 0.4175], ["N", 0.3333, 0.6667, 0.4175], ["N", 0.3333, 0.1667, 0.4175], ["N", 0.5, 0.5, 0.4175], ["N", 0.6667, 0.8333, 0.4175], ["N", 0.5, 0.0, 0.4175], ["N", 0.6667, 0.3333, 0.4175], ["N", 0.8333, 0.6667, 0.4175], ["N", 0.8333, 0.1667, 0.4175], ["Ga", 0.0, 0.5, 0.3759], ["Ga", 0.1667, 0.8333, 0.3759], ["Ga", 0.0, 0.0, 0.3759], ["Ga", 0.1667, 0.3333, 0.3759], ["Ga", 0.3333, 0.6667, 0.3759], ["Ga", 0.3333, 0.1667, 0.3759], ["Ga", 0.5, 0.5, 0.3759], ["Ga", 0.6667, 0.8333, 0.3759], ["Ga", 0.5, 0.0, 0.3759], ["Ga", 0.6667, 0.3333, 0.3759], ["Ga", 0.8333, 0.6667, 0.3759], ["Ga", 0.8333, 0.1667, 0.3759], ["N", 0.1667, 0.6667, 0.3623], ["N", 0.3333, 1.0, 0.3623], ["N", 0.1667, 0.1667, 0.3623], ["N", 0.3333, 0.5, 0.3623], ["N", 0.5, 0.8333, 0.3623], ["N", 0.5, 0.3333, 0.3623], ["N", 0.6667, 0.6667, 0.3623], ["N", 0.8333, 1.0, 0.3623], ["N", 0.6667, 0.1667, 0.3623], ["N", 0.8333, 0.5, 0.3623], ["N", 0.0, 0.8333, 0.3623], ["N", 1.0, 0.3333, 0.3623], ["H", 0.3333, 1.0, 0.3406], ["H", 0.1667, 0.1667, 0.3406], ["H", 0.3333, 0.5, 0.3406], ["H", 0.5, 0.8333, 0.3406], ["H", 0.6667, 0.6667, 0.3406], ["H", 0.6667, 0.1667, 0.3406], ["H", 0.8333, 0.5, 0.3406], ["H", 0.0, 0.8333, 0.3406], ["H", 1.0, 0.3333, 0.3406], ["Ga", 0.9882, 0.4904, 0.9972], ["Ga", 0.1591, 0.8282, 0.9998], ["Ga", 0.9956, 0.9954, 0.9999], ["Ga", 0.1614, 0.3355, 0.0011], ["Ga", 0.3283, 0.6701, 0.9981], ["Ga", 0.3294, 0.166, 0.0004], ["Ga", 0.4958, 0.4962, 0.0024], ["Ga", 0.6598, 0.8266, 0.0029], ["Ga", 0.5041, 0.9975, 0.0011], ["Ga", 0.6517, 0.3231, 0.9991], ["Ga", 0.8274, 0.6652, 0.998], ["Ga", 0.8306, 0.1618, 0.0005], ["N", 0.1559, 0.658, 0.0129], ["N", 0.3331, 0.9986, 0.0121], ["N", 0.1614, 0.1647, 0.0138], ["N", 0.3307, 0.503, 0.0128], ["N", 0.4949, 0.8294, 0.0148], ["N", 0.4932, 0.3296, 0.0151], ["N", 0.6634, 0.6626, 0.0147], ["N", 0.8294, 0.995, 0.0138], ["N", 0.6666, 0.167, 0.0141], ["N", 0.8227, 0.4946, 0.0112], ["N", 0.9934, 0.8294, 0.0134], ["N", 0.9932, 0.3303, 0.014], ["Ga", 0.1649, 0.6647, 0.0543], ["Ga", 0.3333, 0.9999, 0.0546], ["Ga", 0.166, 0.1665, 0.0552], ["Ga", 0.3329, 0.5013, 0.0548], ["Ga", 0.4986, 0.8323, 0.0557], ["Ga", 0.4995, 0.3327, 0.0559], ["Ga", 0.6673, 0.6661, 0.0557], ["Ga", 0.8336, 0.9999, 0.0554], ["Ga", 0.6671, 0.1674, 0.0553], ["Ga", 0.8321, 0.4994, 0.0538], ["Ga", 0.9988, 0.8326, 0.0549], ["Ga", 0.999, 0.3337, 0.0551], ["N", 0.0, 0.5, 0.0689], ["N", 0.1667, 0.8333, 0.0689], ["N", 0.0, 0.0, 0.0689], ["N", 0.1667, 0.3333, 0.0689], ["N", 0.3333, 0.6667, 0.0689], ["N", 0.3333, 0.1667, 0.0689], ["N", 0.5, 0.5, 0.0689], ["N", 0.6667, 0.8333, 0.0689], ["N", 0.5, 0.0, 0.0689], ["N", 0.6667, 0.3333, 0.0689], ["N", 0.8333, 0.6667, 0.0689], ["N", 0.8333, 0.1667, 0.0689], ["Ga", 0.0, 0.5, 0.1105], ["Ga", 0.1667, 0.8333, 0.1105], ["Ga", 0.0, 0.0, 0.1105], ["Ga", 0.1667, 0.3333, 0.1105], ["Ga", 0.3333, 0.6667, 0.1105], ["Ga", 0.3333, 0.1667, 0.1105], ["Ga", 0.5, 0.5, 0.1105], ["Ga", 0.6667, 0.8333, 0.1105], ["Ga", 0.5, 0.0, 0.1105], ["Ga", 0.6667, 0.3333, 0.1105], ["Ga", 0.8333, 0.6667, 0.1105], ["Ga", 0.8333, 0.1667, 0.1105], ["N", 0.1667, 0.6667, 0.1241], ["N", 0.3333, 1.0, 0.1241], ["N", 0.1667, 0.1667, 0.1241], ["N", 0.3333, 0.5, 0.1241], ["N", 0.5, 0.8333, 0.1241], ["N", 0.5, 0.3333, 0.1241], ["N", 0.6667, 0.6667, 0.1241], ["N", 0.8333, 1.0, 0.1241], ["N", 0.6667, 0.1667, 0.1241], ["N", 0.8333, 0.5, 0.1241], ["N", 0.0, 0.8333, 0.1241], ["N", 1.0, 0.3333, 0.1241], ["Ga", 0.1667, 0.6667, 0.1657], ["Ga", 0.3333, 1.0, 0.1657], ["Ga", 0.1667, 0.1667, 0.1657], ["Ga", 0.3333, 0.5, 0.1657], ["Ga", 0.5, 0.8333, 0.1657], ["Ga", 0.5, 0.3333, 0.1657], ["Ga", 0.6667, 0.6667, 0.1657], ["Ga", 0.8333, 1.0, 0.1657], ["Ga", 0.6667, 0.1667, 0.1657], ["Ga", 0.8333, 0.5, 0.1657], ["Ga", 0.0, 0.8333, 0.1657], ["Ga", 1.0, 0.3333, 0.1657], ["N", 0.0, 0.5, 0.1794], ["N", 0.1667, 0.8333, 0.1794], ["N", 0.0, 0.0, 0.1794], ["N", 0.1667, 0.3333, 0.1794], ["N", 0.3333, 0.6667, 0.1794], ["N", 0.3333, 0.1667, 0.1794], ["N", 0.5, 0.5, 0.1794], ["N", 0.6667, 0.8333, 0.1794], ["N", 0.5, 0.0, 0.1794], ["N", 0.6667, 0.3333, 0.1794], ["N", 0.8333, 0.6667, 0.1794], ["N", 0.8333, 0.1667, 0.1794], ["Ga", 0.0, 0.5, 0.221], ["Ga", 0.1667, 0.8333, 0.221], ["Ga", 0.0, 0.0, 0.221], ["Ga", 0.1667, 0.3333, 0.221], ["Ga", 0.3333, 0.6667, 0.221], ["Ga", 0.3333, 0.1667, 0.221], ["Ga", 0.5, 0.5, 0.221], ["Ga", 0.6667, 0.8333, 0.221], ["Ga", 0.5, 0.0, 0.221], ["Ga", 0.6667, 0.3333, 0.221], ["Ga", 0.8333, 0.6667, 0.221], ["Ga", 0.8333, 0.1667, 0.221], ["N", 0.1667, 0.6667, 0.2346], ["N", 0.3333, 1.0, 0.2346], ["N", 0.1667, 0.1667, 0.2346], ["N", 0.3333, 0.5, 0.2346], ["N", 0.5, 0.8333, 0.2346], ["N", 0.5, 0.3333, 0.2346], ["N", 0.6667, 0.6667, 0.2346], ["N", 0.8333, 1.0, 0.2346], ["N", 0.6667, 0.1667, 0.2346], ["N", 0.8333, 0.5, 0.2346], ["N", 0.0, 0.8333, 0.2346], ["N", 1.0, 0.3333, 0.2346], ["H", 0.3333, 1.0, 0.2563], ["H", 0.1667, 0.1667, 0.2563], ["H", 0.3333, 0.5, 0.2563], ["H", 0.5, 0.8333, 0.2563], ["H", 0.6667, 0.6667, 0.2563], ["H", 0.6667, 0.1667, 0.2563], ["H", 0.8333, 0.5, 0.2563], ["H", 0.0, 0.8333, 0.2563], ["H", 1.0, 0.3333, 0.2563], ["O", 0.8093, 0.6771, 0.9586], ["Al", 0.2074, 0.3846, 0.6722], ["O", 0.2492, 0.5184, 0.8193], ["Ca", 0.726, 0.4772, 0.6629], ["O", 0.7194, 0.5263, 0.7819], ["O", 0.9571, 0.7916, 0.6802], ["Al", 0.0824, 0.6184, 0.7174], ["Al", 0.8013, 0.33, 0.7154], ["O", 0.863, 0.0995, 0.8671], ["O", 0.8231, 0.1368, 0.9611], ["O", 0.3841, 0.9877, 0.7852], ["O", 0.1799, 0.5452, 0.7312], ["O", 0.967, 0.0844, 0.7727], ["O", 0.6379, 0.2918, 0.6338], ["O", 0.8113, 0.3157, 0.7851], ["Ca", 0.1877, 0.5107, 0.929], ["Al", 0.683, 0.1741, 0.6524], ["O", 0.3807, 0.9901, 0.9242], ["Al", 0.9951, 0.8615, 0.8639], ["Al", 0.7229, 0.3439, 0.8953], ["O", 0.522, 0.3276, 0.6823], ["Al", 0.6491, 0.6602, 0.9476], ["Ca", 0.5628, 0.4134, 0.8214], ["O", 0.5517, 0.7861, 0.6862], ["Al", 0.9736, 0.9726, 0.9239], ["O", 0.5916, 0.511, 0.7288], ["O", 0.6075, 0.5387, 0.8624], ["O", 0.9527, 0.4491, 0.9583], ["O", 0.0231, 0.0203, 0.9606], ["O", 0.3471, 0.0253, 0.848], ["O", 0.0728, 0.9814, 0.7253], ["O", 0.8512, 0.5188, 0.8916], ["O", 0.8182, 0.9553, 0.7157], ["O", 0.8163, 0.9697, 0.9201], ["O", 0.3647, 0.2853, 0.8686], ["Al", 0.7736, 0.2886, 0.8266], ["O", 0.8783, 0.2437, 0.735], ["Al", 0.0333, 0.6984, 0.6537], ["Al", 0.9688, 0.0519, 0.7361], ["Ca", 0.4155, 0.6452, 0.7254], ["O", 0.4743, 0.4634, 0.6376], ["Al", 0.6074, 0.8651, 0.7685], ["Ca", 0.2807, 0.8511, 0.8791], ["Al", 0.072, 0.437, 0.8028], ["O", 0.6354, 0.8159, 0.8672], ["Al", 0.5386, 0.1159, 0.9396], ["O", 0.3211, 0.1505, 0.6334], ["O", 0.3376, 0.1998, 0.8118], ["Ca", 0.9158, 0.0385, 0.8244], ["Al", 0.8766, 0.2868, 0.9392], ["O", 0.1487, 0.8213, 0.9617], ["Ca", 0.2402, 0.2482, 0.7715], ["O", 0.6863, 0.664, 0.6707], ["O", 0.6516, 0.8087, 0.9632], ["O", 0.8265, 0.4773, 0.8288], ["Al", 0.2145, 0.1454, 0.7084], ["O", 0.0582, 0.7471, 0.8573], ["Ca", 0.779, 0.7259, 0.7161], ["Al", 0.6828, 0.9631, 0.9448], ["Al", 0.9524, 0.2895, 0.8712], ["O", 0.3553, 0.3784, 0.9167], ["Al", 0.1611, 0.1916, 0.9502], ["O", 0.076, 0.3485, 0.7719], ["O", 0.1473, 0.3319, 0.962], ["O", 0.3267, 0.7015, 0.9598], ["Al", 0.2271, 0.2671, 0.8909], ["O", 0.5757, 0.3584, 0.9106], ["Ca", 0.237, 0.7728, 0.7747], ["Al", 0.523, 0.3338, 0.7192], ["Al", 0.1096, 0.8604, 0.705], ["O", 0.1264, 0.7081, 0.6846], ["Al", 0.2761, 0.1366, 0.8466], ["Al", 0.0691, 0.3582, 0.7305], ["Al", 0.4029, 0.298, 0.6564], ["O", 0.5595, 0.9202, 0.7369], ["O", 0.9778, 0.3272, 0.909], ["O", 0.0074, 0.9738, 0.6376], ["Al", 0.4129, 0.5979, 0.7994], ["O", 0.8459, 0.2152, 0.6343], ["O", 0.9925, 0.524, 0.639], ["Al", 0.4196, 0.0888, 0.8144], ["O", 0.3488, 0.6283, 0.8798], ["Al", 0.2834, 0.8216, 0.9419], ["Al", 0.9439, 0.5656, 0.8589], ["Al", 0.965, 0.3616, 0.6564], ["Al", 0.2183, 0.5078, 0.8572], ["Al", 0.6038, 0.5654, 0.7644], ["O", 0.5945, 0.2155, 0.8173], ["O", 0.705, 0.2172, 0.9217], ["O", 0.1473, 0.3345, 0.8694], ["O", 0.1367, 0.3743, 0.6375], ["Al", 0.7371, 0.9711, 0.8875], ["O", 0.0409, 0.5733, 0.7919], ["O", 0.5675, 0.6471, 0.8169], ["O", 0.5663, 0.2601, 0.9625], ["O", 0.318, 0.207, 0.9617], ["O", 0.8501, 0.8162, 0.8419], ["O", 0.355, 0.2244, 0.7325], ["Al", 0.8418, 0.808, 0.6529], ["O", 0.7715, 0.2767, 0.8653], ["O", 0.554, 0.9975, 0.9629], ["Al", 0.6729, 0.7043, 0.8467], ["O", 0.1649, 0.848, 0.6348], ["O", 0.6602, 0.0417, 0.6778], ["Ca", 0.5863, 0.1244, 0.7641], ["O", 0.1181, 0.1381, 0.9144], ["O", 0.7233, 0.8673, 0.6366], ["O", 0.2412, 0.2453, 0.6753], ["O", 0.8718, 0.6795, 0.6335], ["O", 0.5752, 0.6313, 0.913], ["O", 0.1848, 0.7062, 0.9146], ["O", 0.127, 0.7754, 0.7354], ["O", 0.8012, 0.3191, 0.6772], ["O", 0.0582, 0.3717, 0.6886], ["Al", 0.8562, 0.4964, 0.7904], ["O", 0.2284, 0.0127, 0.6853], ["Ca", 0.97, 0.6646, 0.9287], ["Al", 0.6599, 0.9447, 0.7067], ["O", 0.6572, 0.7423, 0.7568], ["O", 0.5768, 0.9021, 0.9106], ["Al", 0.1762, 0.0036, 0.6498], ["O", 0.3641, 0.5195, 0.6845], ["O", 0.9753, 0.8504, 0.9016], ["O", 0.5519, 0.0088, 0.6327], ["O", 0.4495, 0.71, 0.636], ["O", 0.4247, 0.4756, 0.7765], ["O", 0.9031, 0.5092, 0.7198], ["Al", 0.8837, 0.1986, 0.7739], ["Al", 0.4717, 0.3386, 0.9437], ["O", 0.1145, 0.2241, 0.7257], ["O", 0.0993, 0.0412, 0.8533], ["O", 0.0532, 0.4916, 0.8591], ["Al", 0.5134, 0.7311, 0.8951], ["O", 0.9434, 0.2817, 0.8235], ["O", 0.6348, 0.271, 0.7285], ["Al", 0.5085, 0.6226, 0.6628], ["Al", 0.5781, 0.8857, 0.653], ["Al", 0.5065, 0.4507, 0.8917], ["O", 0.719, 0.0326, 0.7844], ["O", 0.4305, 0.7394, 0.7797], ["O", 0.527, 0.4971, 0.9632]]}, "definitions": "The barrier for holes is the channel's valence edge less the insulator's, and that for electrons is the insulator's conduction edge less the channel's. By our own rule, the glass's valence edge passes over one filled level for every 20 anions, which in oxides usually puts it 0.2 to 0.7 eV under the highest, and with nitrogen can put it further. Its conduction edge passes over up to as many empty levels that are spread over fewer than ten atoms.", "run_times": ["r²SCAN and HSE06 on the channel's crystal (4 atoms): 11 s on 16 vCPUs (Intel Xeon).", "melt, quench and vibrations of the glass with PET-MAD, 6 runs (120 atoms): 2,624 to 3,227 s each on 4 vCPUs (AMD EPYC).", "r²SCAN relaxation of the glass in the DFT code, 6 runs (120 atoms): 98 to 275 s each on 16 vCPUs (AMD EPYC).", "levels of the glass in the DFT code, once with HSE06 and twice with dielectric-dependent PBE0, 6 runs (120 atoms): 168 to 495 s each on 16 vCPUs (AMD EPYC, Intel Xeon).", "melt and quench of the insulator on the channel with PET-MAD, 10 runs (309 atoms): 784 to 3,010 s each on 16 vCPUs (AMD EPYC, Intel Xeon).", "r²SCAN relaxation of the stack in the DFT code, 10 runs (399 atoms): 341 to 1,289 s each on 16 vCPUs (AMD EPYC, Intel Xeon)."]}